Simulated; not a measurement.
{"material": "amorphous SiO₂/largely crystalline HfO₂ with an oxide layer of Li, at 10.9×10¹⁴ cations/cm²", "family": "thinner and thicker dipole layers between amorphous silica and largely crystalline hafnia", "design": {"dopant": "Li", "codopant": null, "share": 50, "cations": 12}, "added_cations_1e14_per_cm2": {"Li": 10.88}, "method": "Learned potentials made this structure. NEP89 quenched the two films, and PET-MAD relaxed them, and then, with every mass set to 25 u, melted the middle of the stack at 5000 K, held it at 3200 K for 4.5 ps, cooled it to 1400 K in 9 ps and then to 100 K, and relaxed it. r²SCAN at 500 eV (PAW, Γ point, dipole correction) then relaxed it for up to 12 steps, towards 0.12 eV/Å. Atoms tagged 0 stayed where the potentials put them, and those tagged 2 moved as one body. The undoped stacks' and crystalline oxides' values were calculated beforehand in the DFT code, with the same PAW files. A threshold shift is the vacuum step of a blank, which is the same stack with a layer of HfO₂, less this stack's. The blank's layer has as many cations as this one. What HSE06 adds to the blank is taken from a blank with eight. No cell was tested for whether bonds still join the silica to the hafnia.", "check_against_measurements": "At this dose the method failed its check. With La, Al and Y, mean shifts from the blank were 0.37 V off, where predicting no shift gives 0.29, though the three came out in the measured order. From the stack with no layer, which wasn't the check's zero, they were 0.20 V off. The measured values were interpolated or scaled from other doses, and the other elements and quantities are unchecked at this one. No measured shift was compared for Li.", "limits": "There is no silicon channel, gate metal or fixed charge, and the layer was put at the interface by hand. The potentials have no explicit long-range electrostatics. PET-MAD's energies favour large dipoles more than r²SCAN's do, so it probably exaggerates differences between layers. The slab's free faces can set its gap. The melt's height is fixed by an assumed volume for each oxide, which the added thickness mostly repeats.", "note": "This is one small glass. Its step scatters from glass to glass by 0.6 to 1.2 V, depending on the layer, so only the mean of many is a prediction. A state's shares are as the DFT code divides it among the atoms, and another division would give other shares.", "zero_of_the_shifts": "The blank only adds HfO₂ to HfO₂, which should shift nothing, yet its vacuum step lies 0.41 ± 0.05 V from that of the stack with no layer, for an unknown cause. So the zero of these shifts is unsure by about that much, and those from the blank were mostly more negative than the measured ones.", "threshold_shift_of_all_cells_V": {"mean": -1.073, "standard_error": 0.085, "cells": 125, "mean_from_the_stack_with_no_layer": -0.671}, "r2SCAN": {"vacuum_step_hafnia_less_silica_eV": -0.581, "slab_gap_eV": 4.039, "highest_filled_state_shares": {"O": 0.93, "Si": 0.01, "Hf": 0.03, "Li": 0.04}, "lowest_empty_state_shares": {"O": 0.45, "Si": 0.02, "Hf": 0.44, "Li": 0.09}, "threshold_shift_V": -1.195, "largest_force_left_eV_per_angstrom": 0.118, "dopants": {"Li": {"effective_coordination_number": 3.29, "oxygen_bond_angstrom": 1.925, "share_of_its_oxygens_on_Si": 0.31, "share_of_its_oxygens_on_Hf": 0.84}}, "Si_O_Si_bridges": 44, "oxygens_on_one_Si": 8, "O_O_bonds": 0}, "structure_from_the_learned_potentials": {"cell_angstrom": [10.5, 10.5, 28.0], "elements": "O Si O Si O O O O O O Si O Si O O O O Si O Si O O O Si O O Si O O O O Si Si Si O O Si O Si O O O O O O O Si Si Si O Si O Si Si O Si O O O O Si O Si Si O O O O O O Si O O Hf O O O O O O O Hf O O Hf O O Hf Hf Hf Hf O O O O O Hf O O O O O Hf O Hf Hf Hf O Hf O Hf Hf O O O Hf O Hf Hf O O O O Hf O O O O O O Hf O O Hf O O Hf O O Hf Hf O O O Li Li O O O Li Li O Li O Li Li Li Li Li Li Li O", "tags": "100011000101101101011011100110011111000111001110001001111000010000000100112112122211122211122211212112212121122112112112212212222112221121122211111111111111111111", "positions_angstrom": [[0.862, 2.824, 10.654], [8.499, 0.38, 6.554], [6.005, 5.307, 8.147], [9.253, 5.872, 7.089], [8.093, 1.477, 11.389], [6.917, 3.418, 10.045], [2.183, 1.842, 8.335], [8.112, 10.235, 7.998], [0.698, 2.908, 6.415], [6.426, 8.873, 9.235], [9.8, 2.844, 7.262], [10.083, 5.946, 10.776], [0.97, 1.699, 9.47], [5.594, 0.103, 7.528], [3.012, 3.364, 11.987], [1.033, 8.718, 12.26], [1.512, 9.627, 8.004], [6.622, 8.243, 10.683], [10.091, 1.973, 8.598], [9.332, 7.111, 9.944], [4.421, 4.158, 9.915], [7.318, 10.379, 5.542], [6.22, 0.931, 9.809], [3.96, 4.588, 11.426], [6.903, 9.489, 11.701], [7.854, 5.862, 6.257], [1.434, 7.113, 6.24], [10.187, 8.493, 10.029], [2.893, 8.298, 9.969], [1.994, 0.681, 5.975], [9.397, 4.352, 7.628], [2.122, 8.564, 13.507], [0.243, 9.548, 11.106], [1.422, 3.107, 12.208], [9.831, 6.441, 13.457], [5.275, 7.461, 11.028], [5.011, 2.874, 6.339], [5.503, 6.865, 6.039], [4.252, 7.87, 6.047], [7.91, 7.28, 10.717], [3.485, 8.33, 12.61], [0.917, 0.3, 10.334], [9.069, 6.907, 8.353], [4.816, 9.271, 5.331], [9.486, 9.978, 12.067], [3.135, 5.999, 11.272], [6.622, 2.043, 10.9], [2.5, 8.381, 8.395], [2.096, 2.129, 6.731], [8.59, 2.023, 6.532], [3.67, 7.524, 11.202], [5.71, 4.23, 5.758], [5.738, 3.947, 9.023], [9.925, 5.295, 12.303], [8.846, 4.144, 12.311], [8.004, 0.075, 12.254], [0.865, 4.559, 12.704], [1.685, 7.072, 7.86], [0.053, 6.23, 6.121], [9.991, 10.393, 6.248], [1.025, 9.971, 6.474], [5.167, 4.744, 12.45], [6.66, 10.376, 8.71], [6.28, 5.552, 6.546], [3.852, 8.416, 7.514], [5.303, 1.534, 5.457], [3.381, 3.003, 6.305], [5.571, 2.79, 7.884], [1.128, 8.597, 5.645], [0.98, 1.916, 13.196], [5.718, 0.02, 5.905], [2.946, 6.941, 5.554], [9.156, 1.7, 15.168], [8.971, 8.81, 16.489], [6.509, 9.406, 20.849], [7.04, 2.307, 17.316], [10.055, 10.222, 17.205], [6.507, 4.159, 20.85], [8.188, 0.241, 19.06], [8.26, 3.833, 22.661], [8.259, 9.085, 22.662], [4.757, 5.274, 21.144], [3.74, 6.34, 16.623], [5.158, 8.196, 18.186], [9.891, 1.238, 18.546], [10.008, 9.408, 20.846], [1.266, 1.391, 22.609], [8.258, 0.022, 21.136], [2.946, 4.994, 17.91], [3.133, 1.162, 18.392], [8.013, 4.063, 16.937], [10.011, 1.433, 20.655], [4.76, 1.391, 22.608], [3.005, 4.16, 20.851], [7.014, 3.354, 14.898], [9.964, 7.092, 16.676], [4.759, 0.021, 21.137], [4.922, 0.392, 19.009], [1.256, 3.831, 22.669], [9.454, 4.523, 15.59], [5.206, 1.33, 14.742], [6.508, 6.684, 20.659], [3.008, 7.937, 22.24], [6.711, 5.554, 16.703], [3.008, 2.684, 22.236], [5.293, 3.278, 13.869], [10.008, 2.687, 22.237], [2.009, 8.192, 17.967], [0.349, 0.731, 14.769], [1.254, 9.084, 22.663], [1.258, 5.272, 21.143], [0.289, 5.996, 15.294], [7.132, 9.979, 16.475], [3.011, 1.437, 20.648], [1.388, 1.613, 16.152], [3.564, 8.269, 16.982], [4.754, 3.831, 22.664], [6.44, 6.403, 18.412], [7.131, 1.346, 15.48], [10.011, 4.156, 20.85], [8.251, 1.394, 22.606], [9.794, 9.336, 14.77], [1.264, 6.644, 22.612], [1.257, 0.024, 21.135], [8.089, 5.201, 18.86], [3.013, 6.687, 20.656], [3.007, 9.412, 20.854], [10.008, 6.683, 20.659], [8.26, 6.643, 22.614], [1.38, 5.465, 19.017], [6.548, 9.711, 18.364], [6.506, 1.434, 20.65], [4.759, 9.081, 22.662], [6.509, 7.935, 22.241], [3.808, 3.851, 14.85], [3.377, 10.33, 16.913], [10.008, 7.939, 22.238], [4.75, 5.334, 18.989], [1.607, 4.799, 16.229], [6.506, 2.686, 22.234], [8.26, 5.273, 21.141], [4.758, 6.641, 22.618], [9.654, 3.013, 17.887], [1.297, 0.518, 18.981], [8.75, 3.462, 14.07], [9.074, 3.171, 10.778], [1.873, 7.288, 14.489], [3.276, 3.006, 17.813], [5.613, 2.025, 12.118], [9.774, 8.293, 13.271], [0.256, 3.28, 16.397], [7.441, 0.303, 13.7], [9.961, 6.027, 18.678], [7.744, 8.08, 18.17], [1.299, 9.783, 17.508], [1.737, 7.32, 19.429], [5.533, 0.356, 13.153], [6.277, 2.338, 19.041], [3.427, 0.638, 15.22], [3.225, 5.576, 14.984], [2.555, 3.083, 15.859], [2.15, 9.936, 14.349]]}, "structure_after_r2SCAN": {"cell_angstrom": [10.5, 10.5, 28.0], "elements": "O Si O Si O O O O O O Si O Si O O O O Si O Si O O O Si O O Si O O O O Si Si Si O O Si O Si O O O O O O O Si Si Si O Si O Si Si O Si O O O O Si O Si Si O O O O O O Si O O Hf O O O O O O O Hf O O Hf O O Hf Hf Hf Hf O O O O O Hf O O O O O Hf O Hf Hf Hf O Hf O Hf Hf O O O Hf O Hf Hf O O O O Hf O O O O O O Hf O O Hf O O Hf O O Hf Hf O O O Li Li O O O Li Li O Li O Li Li Li Li Li Li Li O", "tags": "100011000101101101011011100110011111000111001110001001111000010000000100112112122211122211122211212112212121122112112112212212222112221121122211111111111111111111", "positions_angstrom": [[0.936, 2.922, 10.593], [8.499, 0.38, 6.554], [6.005, 5.307, 8.147], [9.253, 5.872, 7.089], [8.144, 1.517, 11.355], [6.935, 3.438, 10.019], [2.183, 1.842, 8.335], [8.112, 10.235, 7.998], [0.698, 2.908, 6.415], [6.444, 8.887, 9.257], [9.8, 2.844, 7.262], [10.173, 5.994, 10.727], [0.981, 1.75, 9.462], [5.594, 0.103, 7.528], [3.104, 3.446, 11.994], [1.146, 8.91, 12.256], [1.512, 9.627, 8.004], [6.685, 8.289, 10.715], [10.091, 1.973, 8.598], [9.402, 7.162, 9.928], [4.398, 4.18, 9.868], [7.318, 10.379, 5.542], [6.243, 0.947, 9.805], [4.034, 4.655, 11.391], [6.926, 9.543, 11.732], [7.854, 5.862, 6.257], [1.434, 7.113, 6.24], [10.296, 8.523, 10.001], [2.943, 8.32, 9.951], [1.994, 0.681, 5.975], [9.397, 4.352, 7.628], [2.279, 8.752, 13.454], [0.288, 9.611, 11.083], [1.509, 3.188, 12.142], [9.996, 6.582, 13.397], [5.354, 7.465, 11.02], [5.011, 2.874, 6.339], [5.503, 6.865, 6.039], [4.252, 7.87, 6.047], [8.004, 7.369, 10.732], [3.611, 8.48, 12.534], [0.937, 0.371, 10.322], [9.069, 6.907, 8.353], [4.816, 9.271, 5.331], [9.491, 9.972, 12.003], [3.2, 6.067, 11.292], [6.662, 2.065, 10.883], [2.5, 8.381, 8.395], [2.096, 2.129, 6.731], [8.59, 2.023, 6.532], [3.754, 7.583, 11.183], [5.71, 4.23, 5.758], [5.738, 3.947, 9.023], [10.03, 5.401, 12.28], [8.926, 4.272, 12.301], [8.047, 0.128, 12.254], [0.947, 4.623, 12.66], [1.685, 7.072, 7.86], [0.053, 6.23, 6.121], [9.991, 10.393, 6.248], [1.025, 9.971, 6.474], [5.327, 4.828, 12.286], [6.66, 10.376, 8.71], [6.28, 5.552, 6.546], [3.852, 8.416, 7.514], [5.303, 1.534, 5.457], [3.381, 3.003, 6.305], [5.571, 2.79, 7.884], [1.128, 8.597, 5.645], [1.081, 1.955, 13.071], [5.718, 0.02, 5.905], [2.946, 6.941, 5.554], [9.374, 1.892, 15.076], [9.359, 9.11, 16.51], [6.956, 9.789, 20.791], [7.375, 2.614, 17.279], [10.521, 10.579, 17.039], [6.954, 4.542, 20.792], [8.657, 0.556, 18.996], [8.707, 4.216, 22.603], [8.706, 9.467, 22.604], [5.204, 5.656, 21.086], [4.072, 6.765, 16.505], [5.573, 8.54, 18.202], [10.329, 1.556, 18.473], [10.455, 9.79, 20.788], [1.713, 1.774, 22.551], [8.705, 0.405, 21.078], [3.354, 5.368, 17.796], [3.577, 1.55, 18.364], [8.362, 4.35, 16.909], [10.458, 1.815, 20.596], [5.207, 1.774, 22.55], [3.453, 4.543, 20.793], [7.279, 3.591, 14.832], [10.291, 7.345, 16.658], [5.207, 0.404, 21.078], [5.361, 0.762, 18.951], [1.704, 4.214, 22.611], [9.764, 4.715, 15.519], [5.406, 1.634, 14.778], [6.956, 7.066, 20.601], [3.455, 8.32, 22.182], [7.126, 5.895, 16.645], [3.455, 3.067, 22.178], [5.547, 3.521, 13.84], [10.456, 3.069, 22.179], [2.408, 8.584, 17.947], [0.572, 0.924, 14.765], [1.701, 9.467, 22.605], [1.705, 5.654, 21.085], [0.54, 6.239, 15.235], [7.522, 10.282, 16.492], [3.458, 1.82, 20.59], [1.725, 1.959, 15.946], [3.99, 8.664, 17.008], [5.201, 4.214, 22.606], [6.869, 6.734, 18.359], [7.374, 1.609, 15.45], [10.459, 4.539, 20.792], [8.698, 1.777, 22.548], [10.005, 9.515, 14.717], [1.712, 7.026, 22.554], [1.704, 0.406, 21.077], [8.501, 5.519, 18.804], [3.46, 7.07, 20.598], [3.454, 9.794, 20.796], [10.455, 7.066, 20.601], [8.707, 7.026, 22.556], [1.831, 5.832, 18.951], [6.975, 10.038, 18.383], [6.954, 1.816, 20.592], [5.207, 9.463, 22.604], [6.956, 8.318, 22.183], [4.155, 4.269, 14.824], [3.724, 10.707, 16.883], [10.456, 8.322, 22.18], [5.157, 5.699, 18.911], [1.926, 5.125, 16.174], [6.954, 3.068, 22.176], [8.707, 5.656, 21.083], [5.206, 7.023, 22.56], [10.038, 3.308, 17.822], [1.738, 0.894, 18.91], [9.007, 3.621, 14.064], [9.101, 3.235, 10.821], [2.038, 7.437, 14.361], [3.663, 3.369, 17.719], [5.692, 2.114, 12.126], [9.868, 8.424, 13.264], [0.634, 3.581, 16.319], [7.538, 0.427, 13.709], [10.405, 6.369, 18.584], [8.159, 8.401, 18.178], [1.78, 10.194, 17.416], [2.137, 7.678, 19.382], [5.622, 0.571, 13.254], [6.661, 2.684, 18.989], [3.552, 0.978, 15.199], [3.468, 5.964, 14.908], [2.908, 3.442, 15.797], [2.373, 10.09, 14.345]]}, "run_times": ["melt and quench of 2 cells with the learned potential PET-MAD, 64 runs (162 atoms): 2,382 to 5,534 s each on 4 vCPUs (AMD EPYC, Intel Xeon).", "r²SCAN relaxation, 125 runs (162 atoms): 84 to 815 s each on 16 vCPUs (AMD EPYC, Intel Xeon).", "HSE06 single point, 4 runs (162 atoms): 413 to 590 s each on 16 vCPUs (AMD EPYC)."]}